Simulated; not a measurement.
{"formula": "C13H13NO4", "space_group": "C2", "property": "electric field gradients and quadrupole couplings", "method": {"name": "r²SCAN+rVV10", "program": "dft", "known_error": "In our tests on 74 crystals, 83 quadrupole couplings of various elements lay typically 10% from the measured ones, and within 25% four times in five, though small ones can be far off."}, "notes": ["The gradients are for atoms at rest. Vzz is the tensor's principal value of largest size. A coupling is the size of eQVzz/h, for the isotope's tabulated quadrupole moment Q (Stone, IAEA, INDC(NDS)-0833, 2021). A site's number counts its element's sites in the structure's order.", "Our tests had no ²H, and no ¹⁴N in a molecule. Where water or a CH₃, NH₃ or NH₄ group turns, a measured coupling is an average, and can be far smaller.", "The remaining notes are on the crystal's structure and ground state.", "In a crystal of molecules, the gap in r²SCAN+rVV10 was typically 35 to 45% narrower than by G₀W₀ in our tests."], "values": {"sites": {"C1": {"Vzz_1e21_V_per_m2": 2.18, "asymmetry": 0.79}, "C2": {"Vzz_1e21_V_per_m2": 2.88, "asymmetry": 0.21}, "C3": {"Vzz_1e21_V_per_m2": 4.12, "asymmetry": 0.43}, "C4": {"Vzz_1e21_V_per_m2": 3.08, "asymmetry": 0.07}, "C5": {"Vzz_1e21_V_per_m2": 4.01, "asymmetry": 0.27}, "C6": {"Vzz_1e21_V_per_m2": 2.87, "asymmetry": 0.1}, "C7": {"Vzz_1e21_V_per_m2": -3.69, "asymmetry": 0.74}, "C8": {"Vzz_1e21_V_per_m2": 1.27, "asymmetry": 0.34}, "C9": {"Vzz_1e21_V_per_m2": 3.03, "asymmetry": 0.13}, "C10": {"Vzz_1e21_V_per_m2": 2.46, "asymmetry": 0.55}, "C11": {"Vzz_1e21_V_per_m2": 4.1, "asymmetry": 0.18}, "C12": {"Vzz_1e21_V_per_m2": 3.03, "asymmetry": 0.13}, "C13": {"Vzz_1e21_V_per_m2": -1.57, "asymmetry": 0.62}, "H1": {"Vzz_1e21_V_per_m2": 2.92, "asymmetry": 0.05, "isotope": "2H", "quadrupole_coupling_size_MHz": 0.202, "highest_NQR_line_MHz": 0.154}, "H2": {"Vzz_1e21_V_per_m2": 2.9, "asymmetry": 0.06, "isotope": "2H", "quadrupole_coupling_size_MHz": 0.2, "highest_NQR_line_MHz": 0.153}, "H3": {"Vzz_1e21_V_per_m2": 2.81, "asymmetry": 0.02, "isotope": "2H", "quadrupole_coupling_size_MHz": 0.194, "highest_NQR_line_MHz": 0.146}, "H4": {"Vzz_1e21_V_per_m2": 2.75, "asymmetry": 0.03, "isotope": "2H", "quadrupole_coupling_size_MHz": 0.19, "highest_NQR_line_MHz": 0.144}, "H5": {"Vzz_1e21_V_per_m2": 2.85, "asymmetry": 0.06, "isotope": "2H", "quadrupole_coupling_size_MHz": 0.197, "highest_NQR_line_MHz": 0.151}, "H6": {"Vzz_1e21_V_per_m2": 2.73, "asymmetry": 0.05, "isotope": "2H", "quadrupole_coupling_size_MHz": 0.189, "highest_NQR_line_MHz": 0.144}, "H7": {"Vzz_1e21_V_per_m2": 2.84, "asymmetry": 0.07, "isotope": "2H", "quadrupole_coupling_size_MHz": 0.196, "highest_NQR_line_MHz": 0.151}, "H8": {"Vzz_1e21_V_per_m2": 2.77, "asymmetry": 0.04, "isotope": "2H", "quadrupole_coupling_size_MHz": 0.191, "highest_NQR_line_MHz": 0.145}, "H9": {"Vzz_1e21_V_per_m2": 2.66, "asymmetry": 0.07, "isotope": "2H", "quadrupole_coupling_size_MHz": 0.184, "highest_NQR_line_MHz": 0.141}, "H10": {"Vzz_1e21_V_per_m2": 2.86, "asymmetry": 0.06, "isotope": "2H", "quadrupole_coupling_size_MHz": 0.198, "highest_NQR_line_MHz": 0.151}, "H11": {"Vzz_1e21_V_per_m2": 2.8, "asymmetry": 0.03, "isotope": "2H", "quadrupole_coupling_size_MHz": 0.193, "highest_NQR_line_MHz": 0.147}, "H12": {"Vzz_1e21_V_per_m2": 2.83, "asymmetry": 0.07, "isotope": "2H", "quadrupole_coupling_size_MHz": 0.195, "highest_NQR_line_MHz": 0.15}, "H13": {"Vzz_1e21_V_per_m2": 2.55, "asymmetry": 0.03, "isotope": "2H", "quadrupole_coupling_size_MHz": 0.176, "highest_NQR_line_MHz": 0.133}, "O1": {"Vzz_1e21_V_per_m2": -22.8, "asymmetry": 0.55, "isotope": "17O", "quadrupole_coupling_size_MHz": 14.1, "highest_NQR_line_MHz": 4.03}, "O2": {"Vzz_1e21_V_per_m2": -22.4, "asymmetry": 0.58, "isotope": "17O", "quadrupole_coupling_size_MHz": 13.9, "highest_NQR_line_MHz": 3.93}, "O3": {"Vzz_1e21_V_per_m2": -13.8, "asymmetry": 0.12, "isotope": "17O", "quadrupole_coupling_size_MHz": 8.54, "highest_NQR_line_MHz": 2.55}, "O4": {"Vzz_1e21_V_per_m2": 14.4, "asymmetry": 0.64, "isotope": "17O", "quadrupole_coupling_size_MHz": 8.94, "highest_NQR_line_MHz": 2.51}, "N": {"Vzz_1e21_V_per_m2": -3.18, "asymmetry": 0.12, "Vzz_axis": "at 62° to its shortest bond (to O)", "isotope": "14N", "quadrupole_coupling_size_MHz": 1.57, "highest_NQR_line_MHz": 1.23}}}, "structure": {"cell": {"a": 14.496, "b": 6.362, "c": 13.001, "beta": 99.46}, "sites": [["C", "4c", 0.0848, 0.0123, 0.1945], ["C", "4c", 0.1146, 0.547, 0.8956], ["C", "4c", 0.1104, 0.8233, 0.2329], ["C", "4c", 0.1221, 0.4006, 0.9761], ["C", "4c", 0.1453, 0.2766, 0.5966], ["C", "4c", 0.1471, 0.5, 0.8034], ["C", "4c", 0.1433, 0.1699, 0.2558], ["C", "4c", 0.1519, 0.7638, 0.4233], ["C", "4c", 0.1632, 0.2065, 0.9642], ["C", "4c", 0.1879, 0.3044, 0.7907], ["C", "4c", 0.1859, 0.8456, 0.3259], ["C", "4c", 0.1954, 0.1589, 0.8719], ["C", "4c", 0.2214, 0.2411, 0.6909], ["H", "4c", 0.0306, 0.0545, 0.1304], ["H", "4c", 0.084, 0.7003, 0.9048], ["H", "4c", 0.083, 0.6705, 0.2077], ["H", "4c", 0.0834, 0.8293, 0.4281], ["H", "4c", 0.0973, 0.4376, 0.0483], ["H", "4c", 0.1216, 0.4385, 0.5869], ["H", "4c", 0.1403, 0.6164, 0.7416], ["H", "4c", 0.1454, 0.593, 0.4173], ["H", "4c", 0.1648, 0.2169, 0.5246], ["H", "4c", 0.1712, 0.0918, 0.0268], ["H", "4c", 0.1999, 0.8046, 0.4942], ["H", "4c", 0.2272, 0.0071, 0.8625], ["H", "4c", 0.2369, 0.0732, 0.6953], ["O", "4c", 0.0128, 0.2401, 0.3899], ["O", "4c", 0.073, 0.96, 0.625], ["O", "4c", 0.1464, 0.3582, 0.2441], ["O", "4c", 0.2005, 0.0712, 0.3347], ["N", "4c", 0.0617, 0.1491, 0.6117]], "relaxed_in": "r²SCAN+rVV10", "starting_structure": "a measured one from the Crystallography Open Database"}, "ground_state": {"method": "r²SCAN+rVV10", "program": "dft", "energy_above_hull_meV_per_atom": 303, "magnetic_order": "none"}, "notes_on_the_results": {"notes": ["Among the atoms of N, Vzz lies along 2 different directions.", "By Löwdin's projections, N's p orbital along the axis of Vzz holds 1.14 electrons, and the two across it 1.04 each on average. These counts move charge from anions to cations, so they compare only between sites with like neighbours, and to about 0.03 electron. In our tests an imbalance of under 0.2 electron followed the gradient poorly.", "The remaining notes are on the crystal's structure and ground state.", "Its volume ends 7% smaller than in the measured structure from which it began. The calculation leaves out thermal and zero-point expansion."]}, "run_times": {"this_property": ["r²SCAN+rVV10 single point with electric field gradients (62 atoms, 72 k-points): 33 s on 16 vCPUs (Intel Xeon).", "r²SCAN+rVV10 single point (62 atoms, 72 k-points): 53 s on 16 vCPUs (Intel Xeon).", "Together these used 23 vCPU-minutes."]}}